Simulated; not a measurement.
{"formula": "Rb3Tl3MnCl8", "space_group": "R-3m", "property": "magnetic ground state among collinear orders", "method": {"name": "r²SCAN+U+rVV10 (U = 1.7 eV on Mn)", "program": "dft", "known_error": "On oxides and halides with a U in our tests, it told rightly whether a magnet has a net moment or is an antiferromagnet in 158 of 184, missed measured ordered moments by 0.3 μB on average, and gave an order to 10 of 11 that really have none. Its competing phases and elements may have used any of our builds. Put on one zero, their energies agreed within 0.13 meV per atom in nine of ten, but about one magnetic run in fifty ended in another state."}, "notes": ["The moments are spins alone, and a site's is that within a sphere whose radius is about 0.4 of its atom's shortest bond.", "The values with spin–orbit coupling rest on a further run, with no atom moved and the spins started along c. All the others leave it out.", "In our tests on five chlorides and bromides, the gap in r²SCAN with a U was up to 1.5 eV too narrow.", "With spin–orbit coupling a gap in r²SCAN+U+rVV10 is usually too narrow, so it needn't be nearer the real one than the gap without."], "caution": "Some of these results are doubtful; see the notes after them.", "structure": {"cell": {"a": 9.05, "c": 21.693}, "sites": [["Rb", "9d", 0.5, 0, 0.5], ["Tl", "9e", 0.5, 0, 0], ["Mn", "3b", 0, 0, 0.5], ["Cl", "6c", 0, 0, 0.2513], ["Cl", "18h", 0.1346, 0.8654, 0.5689]], "relaxed_in": "r²SCAN+U+rVV10 (U = 1.7 eV on Mn)", "starting_structure": "a calculated one from the Alexandria database"}, "values": {"magnetic_order": "ferromagnetic", "kind_of_order_is_decided_in_this_method": false, "net_moment_μB_per_formula_unit": 5.0, "magnetisation_T": 0.11, "site_moments_μB": {"Mn": 4.54}, "with_spin_orbit": {"sizes_of_spin_moments_μB": {"Mn": 4.54}, "net_spin_moment_μB_per_formula_unit": 5.0}, "without_it_on_the_same_k_points": {"sizes_of_spin_moments_μB": {"Mn": 4.54}, "net_spin_moment_μB_per_formula_unit": 5.0}, "list_of_orders": [{"order": "spins opposed in all of the Mn–Mn pairs at 8.92 Å", "energy_meV_per_magnetic_atom": -0.2}, {"order": "spins opposed in 2/3 of the Mn–Mn pairs at 8.92 Å", "energy_meV_per_magnetic_atom": -0.1}, {"order": "spins opposed in 1/3 of the Mn–Mn pairs at 8.92 Å", "energy_meV_per_magnetic_atom": -0.1}, {"order": "parallel spins", "energy_meV_per_magnetic_atom": 0}]}, "ground_state": {"method": "r²SCAN+U+rVV10", "program": "dft", "energy_above_hull_meV_per_atom": 54}, "notes_on_the_results": {"notes": ["By their coarse meshes of k-points, the list's energies can be several meV off.", "The magnetic order is undecided, since the lowest states are too close to rank with confidence. One of them has opposed spins and no net moment, and the values are for another. The spins lie 8.9 Å or more apart and hardly couple, so they would be paramagnetic at all but the lowest temperatures.", "No state is clearly lower than this one, of those found from four collinear starts. The list's distances and energies, per Mn, are from rougher runs with fewer k-points, on the structure relaxed from parallel spins. With the full k-points, and relaxed only where that promised a gain, the best other state lies 0.2 meV per Mn lower. That is so slight that parallel spins are shown by convention. The gap depends on the order: in r²SCAN+U+rVV10 and on the same k-points, another state, with opposed spins and no net moment, has a gap that is 0.05 eV wider."]}}